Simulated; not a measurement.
{"formula": "K2HgSnSe4", "space_group": "I-42m", "property": "effective masses", "method": {"name": "r²SCAN+rVV10 without spin–orbit coupling or phonons, as the bare bands' conductivity masses, averaged over each edge's carriers at 300 K", "program": "The DFT code and BoltzTraP2 26.3.1", "known_error": "In our tests against HSE06 with spin–orbit coupling, r²SCAN's mean masses were 8% off for the electrons of 12 semiconductors and 13% off for the holes of nine, which were mostly too light."}, "notes": ["A carrier's mass is the harmonic mean over directions.", "The distance to the next band is the least at one k-point, among the states within 0.1 eV of the edge.", "Spin–orbit coupling on its heavy atoms can change the masses markedly.", "Coordinates of k are in the reciprocal axes of the conventional cell.", "The remaining notes are on the crystal's structure and ground state.", "The gap in r²SCAN+rVV10 is typically 20 to 30% too narrow, by our tests."], "caution": "Some of these results are doubtful; see the notes after them.", "structure": {"cell": {"a": 8.007, "c": 6.994}, "sites": [["K", "4c", 0, 0.5, 0], ["Hg", "2a", 0, 0, 0], ["Sn", "2b", 0, 0, 0.5], ["Se", "8i", 0.1743, 0.1743, 0.2685]], "relaxed_in": "r²SCAN+rVV10", "starting_structure": "a measured one from the Crystallography Open Database"}, "values": {"electron_mass_mₑ": 0.4, "electron_masses_by_direction_mₑ": {"in the ab plane": 0.7, "along c": 0.22}, "electron_density_of_states_mass_mₑ": 0.84, "effective_density_of_conduction_states_at_300_K_per_cm3": 1.9e+19, "conduction_bottom_at": "near k = (0, 0, 0.51)", "distance_to_the_next_conduction_band_eV": 1.06, "hole_mass_mₑ": 1.2, "hole_masses_by_direction_mₑ": {"in the ab plane": 1.1, "along c": 1.5}, "hole_density_of_states_mass_mₑ": 3.1, "effective_density_of_valence_states_at_300_K_per_cm3": 1.4e+20, "valence_top_at": "near k = (0.18, 0.18, 0)", "distance_to_the_next_valence_band_eV": 0.0}, "ground_state": {"method": "r²SCAN+rVV10", "program": "dft", "energy_above_hull_meV_per_atom": 0, "magnetic_order": "none"}, "notes_on_the_results": {"notes": ["HSE06 puts the conduction bottom at Γ, so the electrons' masses may differ from these.", "With spin–orbit coupling the valence top is at Γ, so the holes' masses may differ from these."]}, "run_times": {"this_property": ["r²SCAN+rVV10 single point with band energies, 2 runs (8 atoms, 45 k-points): 11 s (bands at 1 k-point) and 15 s (bands at 36 k-points) on 4 vCPUs (AMD EPYC).", "r²SCAN+rVV10 single point with band energies, 5 runs (8 atoms, 45 k-points): from 12 s (bands at 320 k-points) to 21 s (bands at 195 k-points) on 16 vCPUs (AMD EPYC), summing to 92 s.", "BoltzTraP2, band interpolation and Boltzmann transport (8 atoms, 5 bands, 692 irreducible k-points): 20 s on 4 vCPUs (AMD EPYC).", "Together these used 28 vCPU-minutes."]}}